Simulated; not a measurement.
{"formula": "Ca2CuAu7", "space_group": "P-4m2", "property": "orbital make-up of the electronic states", "method": {"name": "r²SCAN, with Löwdin's projections of the states", "program": "our DFT code", "known_error": "In our tests on 61 crystals, our DFT code and VASP agreed within 0.05 eV on a centre and 1 point on a share nine times in ten, but another choice of orbitals often changes a share by 10 to 60% of itself, and typically moves a centre by 0.1 eV, or by 0.3 for an early metal's d and 0.7 for a metal's p."}, "notes": ["Our DFT code projects the states on free atoms' orbitals, made orthogonal by Löwdin's method, and our own script averages over energy, so counts and shares are approximate.", "A shell's centre is the mean energy of the middle 80% of its filled states, over all its element's atoms, and its marks are the means around their 10% and 90% points. Its count includes its share of the bonds, so a formally empty shell has one too.", "Energies are from the Fermi level, and states are counted down to −12 eV. A shell may have gaps between its marks, so its centre is a mean and needn't be a level. Weight in a distant band can pull a mark far out, and the centre too.", "Densities of states are of both spins, and are converged to about 5%, except beside narrow peaks and in dips. Those at the Fermi level are averaged over about 0.1 eV, so beside a steep edge they take in its tail.", "The empty d shell of Ca is projected on for the shares, and not for the counts.", "The d shell of Ca is wide enough to take in part of the neighbours' states, so its weight at the Fermi level can be too high.", "These states are calculated without spin–orbit coupling, which would split Au 5d."], "caution": "Some of these results are doubtful; see the notes after them.", "structure": {"cell": {"a": 3.932, "c": 13.272}, "sites": [["Ca", "2g", 0, 0.5, 0.2452], ["Cu", "1a", 0, 0, 0], ["Au", "1b", 0.5, 0.5, 0], ["Au", "1c", 0.5, 0.5, 0.5], ["Au", "1d", 0, 0, 0.5], ["Au", "2g", 0, 0.5, 0.6546], ["Au", "2g", 0, 0.5, 0.8567]], "relaxed_in": "r²SCAN", "starting_structure": "a calculated one from the Alexandria database"}, "values": {"filled_shells": {"Cu 3d": {"electrons_per_atom": 9.8, "centre_eV": -2.38, "lower_mark_eV": -4.0, "upper_mark_eV": -1.9}, "Au 5d": {"electrons_per_atom": 9.8, "centre_eV": -4.61, "lower_mark_eV": -6.2, "upper_mark_eV": -2.7}}, "states_at_the_fermi_level_per_eV_per_atom": 0.42, "mean_states_per_eV_per_atom_in_ranges_from_the_fermi_level": {"−1.5 to 0 eV": 0.23, "−0.3 to 0 eV": 0.28, "0 to 0.3 eV": 0.44, "0 to 1.5 eV": 0.39}, "shares_at_the_fermi_level_percent": {"Ca 3d": 18, "Au 5d": 16, "Cu 3d": 4, "the rest": 63}, "states_at_the_fermi_level_per_eV_per_atom_of_its_element": {"Ca 3d": 0.38, "Cu 3d": 0.15, "Au 5d": 0.094}}, "ground_state": {"method": "r²SCAN", "program": "our DFT code", "energy_above_hull_meV_per_atom": 79, "magnetic_order": "none"}, "notes_on_the_results": {"notes": ["Within 1.5 eV of the Fermi level the density of states, per eV and atom and averaged over about 0.1 eV, is highest (0.45) at +0.15 eV. Within 1.5 eV of the Fermi level it is lowest (0.18) at −0.40 eV.", "The rest of the states lies in shells that aren't named, such as most elements' outer s, or in no orbital, as between the atoms. At the Fermi level it is so large that the named shells are a poor description. Most metals' empty p shells aren't projected on, so their neighbours' counts and shares take in part of that weight."]}, "run_times": {"this_property": ["Our DFT code, r²SCAN single point with density of states, 2 runs (10 atoms, 243 k-points, 1,445-point k-mesh for the density of states): 29 to 46 s each on 16 vCPUs.", "Of these, the runs added for the analysis of the shells (methods run: r²SCAN) used 12 vCPU-minutes.", "Of these, the runs added for the analysis of the Fermi level (methods run: r²SCAN) used 7.7 vCPU-minutes.", "A calculation may also rest on runs that weren't added for it."]}}